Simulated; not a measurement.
{"formula": "C12H8N6O2S2", "space_group": "P-1", "property": "band gap", "method": {"name": "HSE06, without phonons or spin–orbit coupling, but for the values that name the coupling", "program": "dft", "known_error": ""}, "notes": ["HSE06's band edges were sought on its k-mesh, at points where the ground state's bands lie at or near their edges, and where its own levels pointed to a narrower gap. So a place that symmetry doesn't fix is usually taken from those bands, and is only rough.", "Coordinates of k are in the reciprocal axes of the conventional cell."], "values": {"band_gap_eV": 1.43, "gap_type": "indirect, but nearly direct", "valence_top_at": "zone-boundary point k = (0.5, 0, 0.5)", "conduction_bottom_at": "zone-boundary point k = (0, 0.5, 0.5)", "least_direct_gap_eV": 1.45, "least_direct_gap_at": "near k = (0.34, 0.27, 0.48)", "band_gap_with_spin_orbit_eV": 1.43}, "structure": {"cell": {"a": 7.183, "b": 8.185, "c": 11.534, "alpha": 82.93, "beta": 81.13, "gamma": 68.37}, "sites": [["C", "2i", 0.0065, 0.4534, 0.2858], ["C", "2i", 0.0255, 0.0982, 0.3058], ["C", "2i", 0.0616, 0.7945, 0.6029], ["C", "2i", 0.072, 0.6186, 0.6131], ["C", "2i", 0.1024, 0.348, 0.1892], ["C", "2i", 0.1097, 0.1681, 0.2019], ["C", "2i", 0.3495, 0.7448, 0.8493], ["C", "2i", 0.3697, 0.895, 0.7863], ["C", "2i", 0.4317, 0.5873, 0.7877], ["C", "2i", 0.4522, 0.2587, 0.3908], ["C", "2i", 0.4703, 0.414, 0.3311], ["C", "2i", 0.4671, 0.8909, 0.6702], ["H", "2i", 0.0279, 0.9644, 0.3111], ["H", "2i", 0.1289, 0.8422, 0.5219], ["H", "2i", 0.1455, 0.5375, 0.5402], ["H", "2i", 0.2166, 0.8442, 1.0092], ["H", "2i", 0.2531, 0.6248, 1.0018], ["H", "2i", 0.3033, 1.0198, 0.8265], ["H", "2i", 0.376, 0.2594, 0.4794], ["H", "2i", 0.4755, 1.0136, 0.6268], ["O", "2i", 0.0573, 0.7003, 0.191], ["O", "2i", 0.0975, 0.2799, 0.6319], ["N", "2i", 0.0122, 0.3643, 0.7186], ["N", "2i", 0.191, 0.3903, 0.0849], ["N", "2i", 0.2029, 0.0807, 0.1055], ["N", "2i", 0.2574, 0.7399, 0.96], ["N", "2i", 0.4036, 0.5752, 0.3728], ["N", "2i", 0.4246, 0.4305, 0.8321], ["S", "2i", 0.2734, 0.2158, 0.0125], ["S", "2i", 0.4644, 0.7042, 0.2694]], "relaxed_in": "r²SCAN+rVV10", "starting_structure": "a measured one from the Crystallography Open Database"}, "ground_state": {"method": "r²SCAN+rVV10", "program": "dft", "energy_above_hull_meV_per_atom": 340, "band_gap_eV": 0.81, "magnetic_order": "none"}, "notes_on_the_results": {"notes": ["Spin–orbit coupling doesn't change the gap in r²SCAN on this structure, and so is taken not to change HSE06's.", "The remaining notes are on the crystal's structure and ground state.", "Its volume ends 8% smaller than in the measured structure from which it began. The calculation leaves out thermal and zero-point expansion."]}, "run_times": {"this_property": ["HSE06 single point with band energies (60 atoms, 18 k-points, bands at 11 k-points): 35 s on 32 vCPUs (AMD EPYC).", "r²SCAN single point, 2 runs (60 atoms): 10 s (18 k-points) and 28 s (80 k-points) on 16 vCPUs.", "r²SCAN single point with band energies, 2 runs (60 atoms, 48 k-points): 51 s (bands at 129 k-points) and 51 s (bands at 92 k-points) on 16 vCPUs.", "r²SCAN+SOC single point with band energies (60 atoms, 24 k-points, with a search for the band edges over many further k-points): 34 s on 16 vCPUs (AMD EPYC).", "Together these used 65 vCPU-minutes.", "Of these, the runs added for a study of the band edges with spin–orbit coupling (methods run: r²SCAN, r²SCAN+SOC) used 46 vCPU-minutes.", "A calculation may also rest on runs that weren't added for it."]}}